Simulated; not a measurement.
{"formula": "IrPS", "space_group": "P2_13", "property": "point defect", "of": {"defect": "Br on S's site"}, "method": {"name": "r²SCAN supercell at one k-point, searched from several starting structures in PBEsol, corrected for its size, and set against HSE06's band edges", "program": "VASP 6.6.1, with our DFT code for the band edges and the permittivity, and pydefect 0.10.1 for the correction"}, "notes": ["Charges from +1 to −1 were calculated, in a supercell of 48 atoms whose images lie 9.8 Å apart. There, at one mean-value k-point, away from Γ, VASP relaxed eleven defect structures with PBEsol, and then, with r²SCAN, the best at each charge that the defect held. A relaxation stops, often at its first step in the second functional, once it is predicted to gain under 4 meV more in the first or 8 meV in the second, and that gain is counted. One that runs out of steps may have up to 50 meV left. The size correction (after Kumagai and Oba) uses a static permittivity of 15.6.", "This method has missed carriers that trap themselves on low-spin Co in its oxides, so it may miss one on Ir here, and a level near a band edge may in truth be deeper.", "Br₂ is taken as no richer than at 1000 K and 1 bar, and all else is at 0 K.", "Only the nearest neighbours are listed, so longer bonds may be left out. In such a compound of Ir, HSE06's gap may be too wide as well as too narrow, and the levels' depths err with it. The edges' error also passes into the formation energies of charged states, and of those with a shallow or localised carrier.", "The remaining notes are on the crystal's structure and ground state.", "The gap in r²SCAN is typically 20 to 30% too narrow, by our tests."], "caution": "Some of these results are doubtful; see the notes after them.", "structure": {"cell": {"a": 5.667}, "sites": [["Ir", "4a", 0.2562, 0.2562, 0.2562], ["P", "4a", 0.8616, 0.8616, 0.8616], ["S", "4a", 0.64, 0.64, 0.64]], "relaxed_in": "r²SCAN", "starting_structure": "a calculated one from the Materials Project"}, "values": {"host_band_gap_eV": 2.71, "stable_charges": [1, 0], "further_charges_may_be_stable": true, "transition_levels": [{"charges": "+1/0", "above_valence_band_eV": 2.26, "below_conduction_band_eV": 0.45}], "formation_energy_with_fermi_level_at_valence_band_top_eV": {"+1": 0.67, "0": 2.93}, "formation_energy_with_fermi_level_in_mid_gap_eV": 2.02, "growth_for_these_energies": {"favours_the_defect": "most", "chemical_potentials_from_elements_at_0_K_eV": {"Br": -1.08, "S": -1.31}, "in_equilibrium_with": ["Br₂ gas at 1000 K and 1 bar", "solid IrP₂ from the Materials Project", "solid Ir₂P from the Materials Project"]}, "unpaired_electrons": {"+1": 0, "0": 1}, "capture_of_a_carrier": {"charge_before": 0, "captures": "hole", "zero_phonon_line_eV": 2.26, "relaxation_energy_eV": 0.28, "mean_phonon_energy_meV": 39, "huang_rhys_factor": 7.1, "classical_barrier_to_nonradiative_capture_eV": 3.54, "emission_peak_if_radiative_eV": 1.98, "emission_width_at_300_K_eV": 0.31}}, "ground_state": {"method": "r²SCAN", "program": "our DFT code", "energy_above_hull_meV_per_atom": 14, "magnetic_order": "none"}, "notes_on_the_results": {"notes": ["Aligned by the mean electrostatic potential, HSE06's valence-band top lies 0.39 eV below r²SCAN's, and its conduction-band bottom 0.19 eV above r²SCAN's, whose gap is 2.13 eV with the supercell's settings. These values leave out spin–orbit coupling, which narrows the ground state's gap by 0.06 eV. Unless it is said below, a deep level stays put while those edges move, so its depth changes by that edge's shift.", "At a charge of +1, it has 1 P at 2.37 Å and 3 Ir at 2.48 Å, where S had 1 P at 2.18 Å and 3 Ir at 2.41 Å. At a charge of 0, with one unpaired electron and 40% of the atoms' spin on one P, it has 3 Ir at 2.48 Å and 1 P at 2.58 Å, where S had 1 P at 2.18 Å and 3 Ir at 2.41 Å. At a charge of −1, it has 3 Ir at 2.48 Å and 1 P at 2.71 Å, where S had 1 P at 2.18 Å and 3 Ir at 2.41 Å.", "At a charge of 0 the defect can capture a hole from the valence-band top, which frees 2.26 eV. The atoms then move, by 1.3 amu^½ Å in mass-weighted distance, and give 0.28 eV to phonons, so the emission peaks at 1.98 eV. By the forces that set off that motion, the phonons' mean energy is 39 meV, and so the Huang–Rhys factor is 7.1. That makes the band 0.24 eV wide at half its height in the cold, and 0.31 eV at 300 K. The two states' parabolas cross 3.5 eV up, which is the classical barrier to capture without light. Any error in HSE06's gap passes into these energies. Stiff modes rule the phonons' mean energy, so the Huang–Rhys factor is a lower bound. In our tests in GaN, this method's emission peaks were 0.15 to 0.9 eV too low.", "The energy at a charge of −1 turns on whether one of its orbitals shifts with a band edge from r²SCAN to HSE06, so neither that nor its levels are settled. Whether a charge more negative than 0 is stable isn't known, since that turns on an energy that this method can't give.", "These numbers aren't settled, and are only for information. With the Fermi level at the valence-band top, the formation energy came out at 5.56 eV at a charge of −1. Counted from the valence-band top, the runs put the level (0/−1) at 2.63 eV.", "The remaining notes are on the crystal's structure and ground state.", "The crystal lies 14 meV per atom above another structure of this formula, one built by analogy with a form of IrSbS, in space group Pca2_1."], "on_the_method": {"known_error": "Twenty donors' levels were 0.15 eV from measured ones on average, but the seven deeper than 0.1 eV were 0.4 off and the worst 1.4; formation energies were 0.5 eV off for Schottky and Frenkel pairs, nearly all in halides, and a like calculation of neutral oxygen vacancies was 0.8 eV off."}}, "run_times": {"this_property": ["Our DFT code, r²SCAN single point (12 atoms, 54 k-points): 9 s on 4 vCPUs (Intel Xeon).", "Our DFT code, HSE06 single point with band energies (12 atoms, 54 k-points, bands at 5 k-points): 49 s on 16 vCPUs (AMD EPYC).", "Our DFT code, r²SCAN single point with band energies (12 atoms, 5×5×5 k-mesh, bands at 4 k-points): 8 s on 4 vCPUs (Intel Xeon).", "Our DFT code, r²SCAN DFPT Γ-point phonons, permittivity and Born charges with their ground state (12 atoms, 5×5×5 k-mesh, further k-points of its own for the field's response): 25 s on 16 vCPUs (AMD EPYC).", "pydefect, finite-size charge corrections, 12 runs: 1 to 2 s each on 4 vCPUs (AMD EPYC), summing to 23 s.", "Its runs, timed or not, include those on the perfect crystal, and any on an element, but not those behind its hull of competing phases."]}}